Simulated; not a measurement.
{"formula": "WMo2Te2Se4", "space_group": "P3m1", "property": "electric field gradients and quadrupole couplings", "method": {"name": "r²SCAN+rVV10", "program": "dft", "known_error": "In our tests on 74 crystals, 83 quadrupole couplings of various elements lay typically 10% from the measured ones, and within 25% four times in five, though small ones can be far off."}, "notes": ["The gradients are for atoms at rest. Vzz is the tensor's principal value of largest size. A coupling is the size of eQVzz/h, for the isotope's tabulated quadrupole moment Q (Stone, IAEA, INDC(NDS)-0833, 2021). A site's number counts its element's sites in the structure's order.", "Spin–orbit coupling is left out, which can move the gradients at and beside W and Te. In our tests it moved some heavy elements' by next to nothing, and Bi's in Bi₂Se₃ by over half.", "We haven't compared a gradient at W with measurement, so the known error doesn't cover it.", "The remaining notes are on the crystal's structure and ground state.", "The ground state's two gaps alone don't show whether spin–orbit coupling has inverted the bands.", "Without spin–orbit coupling, a narrow gap in r²SCAN+rVV10 of a compound of Sb, Te, Hg or Tl can be too wide as well as too narrow.", "With spin–orbit coupling a gap in r²SCAN+rVV10 is usually too narrow, unless the bands are inverted, so it needn't be nearer the real one than the gap without."], "caution": "The crystal's structure or ground state is in some doubt; see the notes after the results.", "values": {"sites": {"W": {"Vzz_1e21_V_per_m2": -12.2, "asymmetry": 0.0}, "Mo1": {"Vzz_1e21_V_per_m2": -8.06, "asymmetry": 0.0, "Vzz_axis": "along c", "isotope": "95Mo", "quadrupole_coupling_size_MHz": 4.29, "highest_NQR_line_MHz": 1.29}, "Mo2": {"Vzz_1e21_V_per_m2": -8.16, "asymmetry": 0.0, "Vzz_axis": "along c", "isotope": "95Mo", "quadrupole_coupling_size_MHz": 4.34, "highest_NQR_line_MHz": 1.3}, "Te1": {"Vzz_1e21_V_per_m2": -15.1, "asymmetry": 0.0}, "Te2": {"Vzz_1e21_V_per_m2": -14.5, "asymmetry": 0.0}, "Se1": {"Vzz_1e21_V_per_m2": -11.1, "asymmetry": 0.0}, "Se2": {"Vzz_1e21_V_per_m2": -10.8, "asymmetry": 0.0}, "Se3": {"Vzz_1e21_V_per_m2": -11.5, "asymmetry": 0.0}, "Se4": {"Vzz_1e21_V_per_m2": -11.1, "asymmetry": 0.0}}}, "structure": {"cell": {"a": 3.379, "c": 20.844}, "sites": [["W", "1a", 0, 0, 0], ["Mo", "1a", 0, 0, 0.3601], ["Mo", "1b", "1/3", "2/3", 0.671], ["Te", "1b", "1/3", "2/3", 0.0894], ["Te", "1b", "1/3", "2/3", 0.9105], ["Se", "1a", 0, 0, 0.5926], ["Se", "1a", 0, 0, 0.7494], ["Se", "1b", "1/3", "2/3", 0.2818], ["Se", "1b", "1/3", "2/3", 0.4385]], "relaxed_in": "r²SCAN+rVV10", "starting_structure": "a calculated one from the Alexandria database"}, "ground_state": {"method": "r²SCAN+rVV10", "program": "dft", "energy_above_hull_meV_per_atom": 65, "magnetic_order": "none"}, "notes_on_the_results": {"notes": ["By Löwdin's projections, Mo1's d orbitals hold 5.21 electrons, and dxy + dx²−y² − (dxz + dyz)/2 − dz² is −0.01, with z along the axis of Vzz; Mo2's d orbitals hold 5.21 electrons, and dxy + dx²−y² − (dxz + dyz)/2 − dz² is −0.02, with z along the axis of Vzz. These counts move charge from anions to cations, so they compare only between sites with like neighbours, and to about 0.03 electron. A positive imbalance makes Vzz more positive, but uneven p orbitals, which aren't counted, often outweigh it.", "The remaining notes are on the crystal's structure and ground state.", "Another structure of this formula, one from the Materials Project in space group P3m1 too but with its atoms arranged differently, lies 9 meV per atom below the crystal."]}, "run_times": {"this_property": ["r²SCAN+rVV10 single point with electric field gradients (9 atoms, 242 k-points): 37 s on 4 vCPUs (AMD EPYC).", "r²SCAN+rVV10 single point (9 atoms, 242 k-points): 47 s on 4 vCPUs (AMD EPYC).", "Together these used 5.6 vCPU-minutes."]}}